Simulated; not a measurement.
{"formula": "Ba3MgTa2O9", "space_group": "P-3m1", "property": "point defect", "of": {"defect": "F on O's site", "site": ["O", "6i", 0.1719, 0.8281, 0.6752]}, "method": {"name": "r²SCAN supercell at one k-point, searched from several starting structures in PBEsol, relaxed in VASP, given its energies by single points in our DFT code, corrected for its size, and set against HSE06's band edges", "program": "VASP 6.6.1 for the supercells' structures, with our DFT code for their energies, our DFT code for the band edges and the permittivity, and pydefect 0.10.1 for the correction", "known_error": "Twenty donors' levels were 0.15 eV from measured ones on average, but the seven deeper than 0.1 eV were 0.4 off and the worst 1.4; formation energies were 0.5 eV off for Schottky and Frenkel pairs, nearly all in halides, and a like calculation of neutral oxygen vacancies was 0.8 eV off. All those tests but the oxygen vacancies' had VASP's energies for the supercells, and not our DFT code's. The cells weren't relaxed again in our DFT code, which would usually change the energies only slightly. A capture's relaxation and emission peak are more sensitive to that."}, "notes": ["Charges from +1 to −1 were calculated, in a supercell of 90 atoms whose images lie 10.0 Å apart. There, at one mean-value k-point, away from Γ, VASP relaxed eleven defect structures with PBEsol, and then, with r²SCAN, the best at each charge that the defect held. A relaxation stops, often at its first step in the second functional, once it is predicted to gain under 4 meV more in the first or 8 meV in the second, and that gain is counted. One that runs out of steps may have up to 50 meV left. The size correction (after Kumagai and Oba) uses a static permittivity of 23 to 30 by axis. Of two sites it is on the one that is lowest at a charge of +1, by 0.34 eV in PBEsol. Its other charges were started only there, and on another site its levels may differ.", "Only the nearest neighbours are listed, so longer bonds may be left out. In such a compound of Ta, HSE06's gap may be too wide as well as too narrow, and the levels' depths err with it. The edges' error also passes into the formation energies of charged states, and of those with a shallow or localised carrier.", "The remaining notes are on the crystal's structure and ground state.", "In a wide-gap oxide of Ti, V, Nb, Ta, Mo or W, the gap in r²SCAN is typically 0 to 15% below the measured edge of absorption, by our tests."], "caution": "Some of these results are doubtful; see the notes after them.", "values": {"host_band_gap_eV": 4.86, "stable_charges": [1, 0], "further_charges_may_be_stable": true, "transition_levels": [{"charges": "+1/0", "above_valence_band_eV": 4.38, "below_conduction_band_eV": 0.48, "kind": "electron localised at the defect"}], "formation_energy_with_fermi_level_at_valence_band_top_eV": {"+1": -3.5, "0": 0.87}, "formation_energy_with_fermi_level_in_mid_gap_eV": -1.07, "growth_for_these_energies": {"favours_the_defect": "most", "chemical_potentials_from_elements_at_0_K_eV": {"F": -5.01, "O": -4.5}, "in_equilibrium_with": ["elemental Ta", "solid BaF₂ from the Materials Project", "solid Ba₂Mg₃F₁₀ from the Materials Project", "solid BaTa₂O₆ (structure by analogy)"]}, "unpaired_electrons": {"+1": 0, "0": 1}, "capture_of_a_carrier": {"charge_before": 0, "captures": "hole", "zero_phonon_line_eV": 4.38, "relaxation_energy_eV": 0.89, "mean_phonon_energy_meV": 79, "huang_rhys_factor": 11.2, "classical_barrier_to_nonradiative_capture_eV": 3.42, "emission_peak_if_radiative_eV": 3.49, "emission_width_at_300_K_eV": 0.66}}, "structure": {"cell": {"a": 5.781, "c": 7.103}, "sites": [["Ba", "1a", 0, 0, 0], ["Ba", "2d", "1/3", "2/3", 0.3363], ["Mg", "1b", 0, 0, 0.5], ["Ta", "2d", "1/3", "2/3", 0.823], ["O", "3e", 0.5, 0, 0], ["O", "6i", 0.1719, 0.8281, 0.6752]], "relaxed_in": "r²SCAN", "starting_structure": "a measured one from the Crystallography Open Database"}, "ground_state": {"method": "r²SCAN", "program": "our DFT code", "energy_above_hull_meV_per_atom": 0, "magnetic_order": "none"}, "notes_on_the_results": {"notes": ["Aligned by the mean electrostatic potential, HSE06's valence-band top lies 0.75 eV below r²SCAN's, and its conduction-band bottom 0.28 eV above r²SCAN's, whose gap is 3.83 eV with the supercell's settings. These values leave out spin–orbit coupling, which narrows the ground state's gap by 0.09 eV. Unless it is said below, a deep level stays put while those edges move, so its depth changes by that edge's shift.", "The formation energies and levels are from single points in our DFT code with r²SCAN, at the same k-point, on the structures that VASP relaxed: the perfect cell's and the defect's at a charge of +1, and also as the trapped electron distorts it. The elements' energies are our DFT code's too, as the chemical potentials are. The structures, the spins, the orbitals that decide which states count and the relaxation that follows a capture are VASP's. So are r²SCAN's own gap and band edges above, and the energy by which the perfect crystal traps a carrier, which therefore compares only roughly with the energies here.", "At the level (+1/0) the electron is localised on a single Ta (one with 1 F and 5 O neighbours). Its energy is taken from the orbital that it fills, in the distorted cell with that orbital empty, since r²SCAN would spread it out, and moves with the conduction-band bottom from r²SCAN to HSE06. It isn't known whether the defect can turn negative, since no starting structure put a second electron into the first one's distortion.", "At a charge of +1, it has 1 Mg at 2.13 Å, 1 Ta at 2.19 Å and 4 Ba at 2.89 to 2.92 Å, where O had 1 Ta at 1.93 Å, 1 Mg at 2.12 Å and 4 Ba at 2.89 Å. At a charge of 0 the defect has the localised electron. 65% of its orbital is on one Ta, with 6% on another Ta and 6% on one O nearby. The first Ta's 5 bonds to O, of 1.90 to 2.04 Å, lengthen by between 0.01 and 0.10 Å, and its bond to F, of 2.19 Å, lengthens by 0.01 Å.", "At a charge of 0 the defect can capture a hole from the valence-band top, which frees 4.38 eV. The atoms then move, by 1.6 amu^½ Å in mass-weighted distance, and give 0.89 eV to phonons, so the emission peaks at 3.49 eV. Of that relaxation, 0.32 eV is the correction for the cell's size, mostly for the ions' polarisation beyond it. The motion and its forces are only those within the cell. By the forces that set off that motion, the phonons' mean energy is 79 meV, and so the Huang–Rhys factor is 11. That makes the band 0.63 eV wide at half its height in the cold, and 0.66 eV at 300 K. The two states' parabolas cross 3.4 eV up, which is the classical barrier to capture without light. Any error in HSE06's gap passes into these energies. Stiff modes rule the phonons' mean energy, so the Huang–Rhys factor is a lower bound. The hole is taken from its band's edge, though by this method it first traps itself in this crystal, by 0.50 eV, which would lower the zero-phonon line by as much. In our tests in GaN, this method's emission peaks were 0.15 to 0.9 eV too low.", "At a charge of −1 the extra electrons spread widely from each of the search's usual starting structures that settled in PBEsol, whose conduction band lies too low. So four distorted starting structures were relaxed again at a k-point where that band lies 0.14 eV higher. None gave a settled structure with those electrons localised in the gap. A DX centre isn't ruled out.", "Whether the perfect crystal traps an electron as deeply isn't known.", "F₂ and O₂ are taken as no richer than at 1000 K and 1 bar, and all else is at 0 K. With the Fermi level less than 3.50 eV above the valence-band top its energy is below zero, so it would form until it had pushed the Fermi level back."]}, "run_times": {"this_property": ["Our DFT code, r²SCAN single point (15 atoms, 4×4×4 k-mesh): 9 s on 4 vCPUs (AMD EPYC).", "Our DFT code, HSE06 single point with band energies (15 atoms, 36 k-points, bands at 1 k-point): 26 s on 16 vCPUs (AMD EPYC).", "Our DFT code, r²SCAN single point with band energies (15 atoms, 100 k-points, bands at 4 k-points): 12 s on 4 vCPUs (AMD EPYC).", "Our DFT code, r²SCAN DFPT Γ-point phonons, permittivity and Born charges with their ground state (15 atoms, 4×4×4 k-mesh, further k-points of its own for the field's response): 30 s on 16 vCPUs (AMD EPYC).", "pydefect, finite-size charge corrections, 14 runs: 2 to 4 s each on 4 vCPUs (AMD EPYC), summing to 41 s.", "Our DFT code, r²SCAN single point, 3 runs (90 atoms, 1 k-point): from 18 s to 37 s (charged cell) on 4 vCPUs (Intel Xeon), summing to 86 s.", "Our DFT code, r²SCAN single point with band energies (15 atoms, 100 k-points, bands at 16 k-points): 11 s on 4 vCPUs (Intel Xeon).", "Its runs, timed or not, include those on the perfect crystal, and any on an element, but not those behind its hull of competing phases."]}}